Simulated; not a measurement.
{"formula": "PtAl2Br8", "space_group": "C2/m", "property": "effective masses", "method": {"name": "r²SCAN+rVV10 without spin–orbit coupling or phonons, as the bare bands' conductivity masses, averaged over each edge's carriers at 300 K", "program": "The DFT code and BoltzTraP2 26.3.1"}, "notes": ["A carrier's mass is the harmonic mean over directions.", "The distance to the next band is the least at one k-point, among the states within 0.1 eV of the edge.", "Spin–orbit coupling on its heavy atoms can change the masses markedly.", "Values are capped at 50 mₑ. A heavier mass is only rough, and the interpolation's noise can make it far too light.", "Coordinates of k are in the reciprocal axes of the conventional cell.", "The remaining notes are on the crystal's structure and ground state.", "In a crystal of molecules, the gap in r²SCAN+rVV10 was typically 35 to 45% narrower than by G₀W₀ in our tests.", "With spin–orbit coupling a gap in r²SCAN+rVV10 is usually too narrow, so it needn't be nearer the real one than the gap without."], "caution": "Some of these results are doubtful; see the notes after them.", "structure": {"cell": {"a": 12.527, "b": 7.669, "c": 7.199, "beta": 95.35}, "sites": [["Pt", "2a", 0, 0, 0], ["Al", "4i", 0.2133, 0, 0.3275], ["Br", "4i", 0.1645, 0, 0.6227], ["Br", "4i", 0.3906, 0, 0.3022], ["Br", "8j", 0.1204, 0.2231, 0.1453]], "relaxed_in": "r²SCAN+rVV10", "starting_structure": "a calculated one, made by putting other elements into a structure from the Materials Project or the Crystallography Open Database and relaxing it with the learned potential PET-OMat"}, "values": {"electron_mass_mₑ": 6.3, "electron_masses_by_direction_mₑ": {"along b": 2.6, "at 8° from [101]": 13, "at 23° from [10−1]": "over 50"}, "electron_density_of_states_mass_mₑ": 10, "effective_density_of_conduction_states_at_300_K_per_cm3": 8.4e+20, "conduction_bottom_at": "zone-boundary point k = (0.5, 0.5, 0)", "distance_to_the_next_conduction_band_eV": 2.42, "hole_mass_mₑ": 9.4, "hole_masses_by_direction_mₑ": {"at 2° from a": 5.2, "along b": 15, "at 2° from the normal to the ab plane": 18}, "hole_density_of_states_mass_mₑ": 11, "effective_density_of_valence_states_at_300_K_per_cm3": 9.7e+20, "valence_top_at": "zone-boundary point k = (1, 0, 0)", "distance_to_the_next_valence_band_eV": 0.0}, "ground_state": {"method": "r²SCAN+rVV10", "program": "dft", "energy_above_hull_meV_per_atom": 33, "magnetic_order": "none"}, "notes_on_the_results": {"notes": ["Electrons, whose edge lies at the zone-boundary point k = (0.5, 0.5, 0): 2.56 mₑ along b, 12.7 at 8° from [101] and 100 at 23° from [10−1], with a harmonic mean of 6.27. Their density-of-states mass, with all bands and valleys, is 10.4 mₑ. At the edge's own wavevector, the next band lies 3.05 eV higher. Among the states within 0.1 eV of the edge, that vertical distance falls to about 2.42 eV.", "HSE06 puts the valence top at Γ, so the holes' masses may differ from these.", "The remaining notes are on the crystal's structure and ground state.", "The crystal's relaxation moved far from the starting structure."], "on_the_method": {"known_error": "We have no test on crystals of molecules or on bands as narrow as its electrons' and holes', whose masses depend strongly on the functional, and whose real carriers often hop as small polarons."}}, "run_times": {"this_property": ["r²SCAN+rVV10 single point with band energies, 5 runs (11 atoms, 30 k-points): from 10 s (bands at 53 k-points) to 23 s (bands at 320 k-points) on 16 vCPUs (Intel Xeon), summing to 77 s.", "BoltzTraP2, band interpolation and Boltzmann transport (11 atoms, 5 bands, 412 irreducible k-points): 8 s on 4 vCPUs (Intel Xeon).", "Together these used 21 vCPU-minutes."]}}